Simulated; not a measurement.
{"formula": "Hf5TiZn4", "space_group": "P4/mmm", "property": "magnetic ground state among collinear orders", "method": {"name": "r²SCAN", "program": "dft", "known_error": "On metals with no moment on V to Ni or in an f shell in our tests, it told rightly whether a magnet has a net moment or is an antiferromagnet in 4 of 7, gave moments to 7 of 18 that have no magnetic order, and made weak magnets' moments several times too large. Its competing phases and elements may have used any of our builds. Put on one zero, their energies agreed within 0.13 meV per atom in nine of ten, but about one magnetic run in fifty ended in another state."}, "notes": ["The moments are spins alone, and a site's is that within a sphere whose radius is about 0.4 of its atom's shortest bond.", "The values with spin–orbit coupling rest on a further run, with no atom moved and the spins started along c. All the others leave it out."], "caution": "Some of these results are doubtful; see the notes after them.", "values": {"magnetic_order": "antiferromagnetic", "kind_of_order_is_decided_in_this_method": true, "net_moment_μB_per_formula_unit": 0.0, "site_moments_μB": {"Ti": [1.24, -1.24]}, "with_spin_orbit": {"sizes_of_spin_moments_μB": {"Ti": 1.22}}, "without_it_on_the_same_k_points": {"sizes_of_spin_moments_μB": {"Ti": 1.24}}, "list_of_orders": [{"order": "the ground state's order (spins opposed in all of the Ti–Ti pairs at 3.29 Å and half at 16.77 Å)", "energy_meV_per_magnetic_atom": -98}, {"order": "spins opposed in all of the Ti–Ti pairs at 3.29 Å and none at 16.77 Å", "energy_meV_per_magnetic_atom": -96}, {"order": "spins opposed in half of the Ti–Ti pairs at 3.29 Å and all at 16.77 Å (0.7 μB on Ti)", "energy_meV_per_magnetic_atom": -36}, {"order": "no moments", "energy_meV_per_magnetic_atom": 0}]}, "structure": {"cell": {"a": 3.295, "c": 16.766}, "sites": [["Hf", "1a", 0, 0, 0], ["Hf", "2g", 0, 0, 0.1949], ["Hf", "2g", 0, 0, 0.3933], ["Ti", "1d", 0.5, 0.5, 0.5], ["Zn", "2h", 0.5, 0.5, 0.0971], ["Zn", "2h", 0.5, 0.5, 0.2935]], "relaxed_in": "r²SCAN", "starting_structure": "a calculated one from the Alexandria database"}, "ground_state": {"method": "r²SCAN", "program": "dft", "energy_above_hull_meV_per_atom": 39}, "notes_on_the_results": {"notes": ["By their coarse meshes of k-points, the list's energies can be several meV off.", "Spins are opposed in all of the Ti–Ti pairs at 3.29 Å and in none at 4.66 Å. Only some starts reach its moments, and DFT often gives such a metal moments that the real one lacks, so this one's may not be real.", "This is the lowest state found from 14 collinear starts. The list's distances and energies, per Ti, are from rougher runs with fewer k-points, on one structure close to the final one. With the two compared states relaxed and with the full k-points, this state lies 75 meV per Ti below the state without moments."]}}